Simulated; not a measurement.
{"formula": "Y3RuAl3Sn2", "space_group": "P-62m", "property": "pair of antisites", "of": {"defect": "Al and Sn on each other's sites", "charge": 0}, "method": {"name": "r²SCAN supercell, relaxed in a fixed cell", "program": "dft", "known_error": "It wasn't checked against measurement; in our tests larger cells changed it by up to 0.52 eV, and may change it by more where the two atoms aren't neighbours or leave their sites."}, "notes": ["Two nearby atoms of unlike elements, from among Al, Ru, Sn and Y, were exchanged in a supercell of 54 atoms that repeats every 11.3 Å, and all atoms were relaxed in the fixed cell.", "The values leave out spin–orbit coupling."], "structure": {"cell": {"a": 7.233, "c": 4.362}, "sites": [["Y", "3f", 0.3967, 0, 0], ["Ru", "1a", 0, 0, 0], ["Al", "3g", 0.7843, 0, 0.5], ["Sn", "2d", "1/3", "2/3", 0.5]], "relaxed_in": "r²SCAN", "starting_structure": "a calculated one from the Alexandria database"}, "values": {"energy_to_exchange_two_nearby_atoms_eV": 0.79}, "ground_state": {"method": "r²SCAN", "program": "dft", "energy_above_hull_meV_per_atom": 51, "magnetic_order": "none"}, "notes_on_the_results": {"notes": ["The cheapest pair is Al–Sn (2.93 Å), whose exchange takes 0.79 eV.", "The mean distance to the atoms that were nearest to each site goes from 2.77 to 2.88 Å with Sn on Al's site (2 Ru, 3 Al and 1 Sn) and from 3.05 to 2.99 Å with Al on Sn's site (6 Y, 1 Sn and 2 Al, which end at 2.80 to 3.12 Å).", "A learned potential (PET-OMat) gave DFT its first guesses, and found no other low minimum by pushing the atoms around this pair, leaving aside any in which it goes back. Also relaxed: Al–Ru (2.68 Å), 0.99 eV higher; Ru–Y (2.87 Å), 2.72 eV higher; Ru–Y (4.36 Å), 6.41 eV higher. Part of that comparison is only on the relaxation's coarser k-points. Further pairs were relaxed only with that potential, which puts Ru–Sn (4.71 Å), Al–Y (3.31 Å), Al–Y (3.55 Å) and Sn–Y (3.11 Å) higher, though it can misrank them."]}, "run_times": {"this_property": ["The learned potential PET-OMat, relaxations of a supercell with an antisite pair, 2 runs (54 atoms): 27 s (7 defect positions) and 49 s (1 defect position) on 16 vCPUs (AMD EPYC).", "r²SCAN relaxation in a fixed cell, 6 runs (54 atoms, 16 k-points): from 42 s (4 steps) to 92 s (12 steps) on 16 vCPUs (Intel Xeon), summing to 7.3 min.", "r²SCAN single point, 9 runs (54 atoms): from 84 s (16 k-points, spin-polarised) to 5.4 min (5×5×5 k-mesh) on 16 vCPUs (Intel Xeon), summing to 22 min.", "r²SCAN single point, 2 runs (9 atoms): 10 s (96 k-points) and 38 s (750 k-points) on 4 vCPUs (Intel Xeon).", "Together these used 8.3 vCPU-hours.", "Its runs, timed or not, include those on the perfect crystal."]}}